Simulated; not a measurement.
{"formula": "Ba2ScTaO6", "space_group": "Fm-3m", "property": "point defect", "of": {"defect": "Ba on Sc's site"}, "method": {"name": "HSE06 supercell at one k-point, with the atoms held where r²SCAN left them after a search in PBEsol, and corrected for its size", "program": "VASP 6.6.1, with our DFT code for the band gap and the permittivities, and pydefect 0.10.1 for the correction"}, "notes": ["Charges from +1 to −1 were calculated, in a supercell of 60 atoms whose images lie 10.1 Å apart. There, at one mean-value k-point, away from Γ, VASP relaxed ten defect structures with PBEsol, and then, with r²SCAN, the best at each charge that the defect held. A relaxation stops, often at its first step in the second functional, once it is predicted to gain under 4 meV more in the first or 8 meV in the second, and that gain is counted. One that runs out of steps may have up to 50 meV left. The size correction (after Kumagai and Oba) uses a static permittivity of 38.", "This Ba has no valence electron left to give once the defect's charge is −1, so at +1 the further holes are on the host's atoms. Only the nearest neighbours are listed, so longer bonds may be left out.", "In such a compound of Ta, HSE06's gap may be too wide as well as too narrow, and the levels' depths err with it.", "The remaining notes are on the crystal's structure and ground state.", "In a wide-gap oxide of Ti, V, Nb, Ta, Mo or W, the gap in r²SCAN is typically 0 to 15% below the measured edge of absorption, by our tests."], "caution": "Some of these results are doubtful; see the notes after them.", "structure": {"cell": {"a": 8.237}, "sites": [["Ba", "8c", 0.25, 0.25, 0.25], ["Sc", "4a", 0, 0, 0], ["Ta", "4b", 0.5, 0.5, 0.5], ["O", "24e", 0.2574, 0, 0]], "relaxed_in": "r²SCAN", "starting_structure": "a calculated one from the Materials Project"}, "values": {"host_band_gap_eV": 4.66, "stable_charges": [1, -1], "transition_levels": [{"charges": "+1/-1", "above_valence_band_eV": 1.32, "below_conduction_band_eV": 3.33}]}, "ground_state": {"method": "r²SCAN", "program": "our DFT code", "energy_above_hull_meV_per_atom": 0, "magnetic_order": "none"}, "notes_on_the_results": {"notes": ["VASP then ran HSE06 on four of the defect's structures and on the perfect cell, with the atoms held. Those are the states that were stable in r²SCAN or might become so, and the hybrid hasn't tested any other charge. The valence-band top is the perfect cell's highest level, moved by r²SCAN's step from its k-point to the true top, and the gap of 4.7 eV is HSE06's by our DFT code. These values leave out spin–orbit coupling, which narrows the ground state's gap by 0.07 eV.", "As the Fermi level rises through the gap, the defect's charge goes from +1 to −1. (+1/−1) lies 1.32 eV above the valence-band top and 3.33 eV below the conduction-band bottom. It takes more than one electron at once (negative U), and there the charge 0 lies 0.28 eV higher.", "Counting from the valence-band top, the study from r²SCAN's energies, in the same gap, has (+1/−1) at 1.32 eV.", "At a charge of −1, it has 6 O at 2.35 to 2.46 Å, where Sc had 6 O at 2.12 Å. At a charge of +1, it has 6 O at 2.40 to 2.85 Å, where Sc had 6 O at 2.12 Å, and lies 0.7 Å off the site, and one O atom has moved 1.6 Å away from the defect's site, and two O have formed a bond of 1.49 Å.", "At a charge of +1, HSE06 leaves a force of 1.0 eV/Å, net of any in the perfect cell, on an atom, so that state might gain up to some tenths of an eV by relaxing."], "on_the_method": {"known_error": "This sort of defect wasn't checked systematically, but donors' levels deeper than 0.1 eV were 0.3 eV from measured ones on average, and anion vacancies' 0.5 eV."}}, "run_times": {"this_property": ["Our DFT code, HSE06 single point (10 atoms, 4×4×4 k-mesh): 11 s on 16 vCPUs (AMD EPYC).", "Our DFT code, r²SCAN single point with band energies (10 atoms, 5×5×5 k-mesh, bands at 4 k-points): 7 s on 4 vCPUs (AMD EPYC).", "Our DFT code, r²SCAN DFPT Γ-point phonons, permittivity and Born charges with their ground state (10 atoms, 4×4×4 k-mesh, further k-points of its own for the field's response): 33 s on 4 vCPUs (AMD EPYC).", "pydefect, finite-size charge corrections, 17 runs: 2 to 4 s each on 4 vCPUs, summing to 42 s.", "Its runs, timed or not, include those on the perfect crystal, and the semilocal search for the defect's structures."]}}